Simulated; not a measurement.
{"formula": "KNa4SbO5", "space_group": "C2/m", "property": "band gap", "method": {"name": "HSE06, without phonons or spin–orbit coupling, but for the values that name the coupling", "program": "dft", "known_error": "In our tests on 31 oxides and halides of Zn, Cd, Ga, In, Ge, Sn or Sb, HSE06's gap was nearly always narrower than the measured one, by 0.55 eV on average."}, "notes": ["The change that spin–orbit coupling makes to the gap is from HSE06 made self-consistent with it.", "Coordinates of k are in the reciprocal axes of the conventional cell."], "structure": {"cell": {"a": 10.793, "b": 4.386, "c": 7.183, "beta": 105.74}, "sites": [["K", "2a", 0, 0, 0], ["Na", "4i", 0.3173, 0, 0.6262], ["Na", "4i", 0.3161, 0, 0.2326], ["Sb", "2c", 0, 0, 0.5], ["O", "2d", 0, 0.5, 0.5], ["O", "4i", 0.1344, 0, 0.3583], ["O", "4i", 0.138, 0, 0.7508]], "relaxed_in": "r²SCAN", "starting_structure": "a calculated one, made by putting other elements into a structure from the Materials Project or the Crystallography Open Database and relaxing it with the learned potential PET-OMat"}, "values": {"band_gap_eV": 2.95, "gap_type": "indirect", "valence_top_at": "zone-boundary point k = (1, 0, −0.5)", "conduction_bottom_at": "Γ", "least_direct_gap_eV": 3.26, "least_direct_gap_at": "Γ", "band_gap_with_spin_orbit_eV": 2.95, "least_direct_gap_with_spin_orbit_eV": 3.26}, "ground_state": {"method": "r²SCAN", "program": "dft", "energy_above_hull_meV_per_atom": 53, "band_gap_eV": 1.92, "band_gap_with_spin_orbit_eV": 1.92, "magnetic_order": "none"}, "run_times": {"this_property": ["HSE06 single point with band energies, 2 runs (11 atoms): 9 s (30 k-points, bands at 1 k-point) and 16 s (72 k-points, bands at 3 k-points) on 16 vCPUs (Intel Xeon).", "HSE06+SOC single point with band energies (11 atoms, 30 k-points, bands at 1 k-point): 62 s on 16 vCPUs (AMD EPYC).", "Together these used 23 vCPU-minutes."]}}